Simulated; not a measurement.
{"formula": "AgBiCuO4", "space_group": "Imma", "property": "electric field gradients and quadrupole couplings", "method": {"name": "r²SCAN+U (U = 3 eV on Cu)", "program": "dft", "known_error": "In our tests on 74 crystals, none a known magnet or with a U, 83 quadrupole couplings lay typically 10% from the measured ones, but small ones can be far off, and in four salts with nearly degenerate d orbitals Fe's Mössbauer splittings were mostly 1.6 to 3 times too large."}, "notes": ["The gradients are for atoms at rest. Vzz is the tensor's principal value of largest size. A coupling is the size of eQVzz/h, for the isotope's tabulated quadrupole moment Q (Stone, IAEA, INDC(NDS)-0833, 2021, and for Bi arXiv:2503.19488). A site's number counts its element's sites in the structure's order. The gradients are calculated with harder PAW data than usual, which can change the gradients at elements other than Bi by about a tenth.", "Spin–orbit coupling is left out, which can move the gradients at and beside Bi. In our tests it moved some heavy elements' by next to nothing, and Bi's in Bi₂Se₃ by over half.", "The gradients are those of the magnetic state, whose order, uneven filling of the orbitals or slight distortion can give a site a gradient or an asymmetry that the structure's symmetry forbids. Where it makes a site's atoms differ, the largest is given. An NQR line leaves out the hyperfine field of that order, which would split it.", "The remaining notes are on the crystal's structure and ground state.", "r²SCAN+U can choose the wrong magnetic order, or give one to a crystal that really has none."], "caution": "Some of these results are doubtful; see the notes after them.", "values": {"sites": {"Ag": {"Vzz_1e21_V_per_m2": 5.13, "asymmetry": 0.11}, "Bi": {"Vzz_1e21_V_per_m2": -20.6, "asymmetry": 0.93, "Vzz_axis": "at 44° to its shortest bond (to O)", "isotope": "209Bi", "quadrupole_coupling_size_MHz": 210, "highest_NQR_line_MHz": 32.4}, "Cu": {"Vzz_1e21_V_per_m2": -11.4, "asymmetry": 0.18, "isotope": "63Cu", "quadrupole_coupling_size_MHz": 60.5, "highest_NQR_line_MHz": 30.4}, "O1": {"Vzz_1e21_V_per_m2": 6.57, "asymmetry": 0.11, "isotope": "17O", "quadrupole_coupling_size_MHz": 4.07, "highest_NQR_line_MHz": 1.22}, "O2": {"Vzz_1e21_V_per_m2": 9.08, "asymmetry": 0.98, "isotope": "17O", "quadrupole_coupling_size_MHz": 5.62, "highest_NQR_line_MHz": 1.49}}}, "structure": {"cell": {"a": 5.777, "b": 6.542, "c": 10.123}, "sites": [["Ag", "4e", 0, 0.25, 0.6824], ["Bi", "4a", 0, 0, 0], ["Cu", "4c", 0.25, 0.25, 0.25], ["O", "8h", 0, 0.051, 0.2095], ["O", "8i", 0.2395, 0.25, 0.9887]], "relaxed_in": "r²SCAN+U (U = 3 eV on Cu)", "starting_structure": "a calculated one from the Alexandria database"}, "ground_state": {"method": "r²SCAN+U", "program": "dft", "energy_above_hull_meV_per_atom": 61, "magnetic_order": "ferromagnetic", "kind_of_order_is_decided_in_this_method": false}, "notes_on_the_results": {"notes": ["By Löwdin's projections, Bi's p orbital along the axis of Vzz holds 0.58 electrons, and the two across it 0.56 each on average. These counts move charge from anions to cations, so they compare only between sites with like neighbours, and to about 0.03 electron. In our tests an imbalance of under 0.2 electron followed the gradient poorly.", "At Ag, Cu, O1 and O2, a coarser mesh of k-points may change the gradient by up to a quarter, or by 0.04 × 10²¹ V/m² where it is small.", "Where the asymmetry is near 1, Vzz's sign and axis say little.", "The remaining notes are on the crystal's structure and ground state.", "The magnetic order is undecided, since the lowest states are too close to rank with confidence.", "The electrons with a U may settle in several states, and this is the lowest that a search found in this cell.", "The crystal comes out as a metal with its U, which suits insulators: a U favours moments, and an order of charges or orbitals that would open a gap can be missed."]}, "run_times": {"this_property": ["r²SCAN+U single point with electric field gradients, 2 runs (14 atoms, spin-polarised, 800 eV cutoff): 79 s (480 k-points) and 2.6 min (960 k-points) on 16 vCPUs (AMD EPYC).", "r²SCAN+U single point (14 atoms, 480 k-points, spin-polarised): 48 s on 16 vCPUs (AMD EPYC).", "Together these used 75 vCPU-minutes."]}}